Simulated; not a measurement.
{"formula": "V2WSe4S2", "space_group": "P3m1", "property": "spontaneous polarisation and its reversal", "method": {"name": "r²SCAN+rVV10, with a search for a non-polar structure from which the Berry phase could be followed, at 0 K", "program": "The DFT code, with our own scripts for that search", "known_error": "The error of these figures isn't known, since our tests against measurement counted no such run."}, "notes": ["References were sought only in the crystal's primitive cell. An antipolar order that needs a larger cell wasn't tried, and could lie far lower, even below the crystal.", "The values leave out spin–orbit coupling.", "The remaining notes are on the crystal's structure and ground state.", "r²SCAN+rVV10 can choose the wrong magnetic order, or give one to a crystal that really has none."], "caution": "The crystal's structure or ground state is in some doubt; see the notes after the results.", "structure": {"cell": {"a": 3.265, "c": 19.705}, "sites": [["V", "1a", 0, 0, 0], ["V", "1b", "1/3", "2/3", 0.3293], ["W", "1a", 0, 0, 0.6506], ["Se", "1a", 0, 0, 0.2481], ["Se", "1a", 0, 0, 0.4105], ["Se", "1b", "1/3", "2/3", 0.0812], ["Se", "1b", "1/3", "2/3", 0.9188], ["S", "1b", "1/3", "2/3", 0.5729], ["S", "1b", "1/3", "2/3", 0.7283]], "relaxed_in": "r²SCAN+rVV10", "starting_structure": "a calculated one from the Alexandria database"}, "values": {"spontaneous_polarisation_μC_per_cm2": null, "switching_barrier_upper_bound_meV_per_atom": null, "polar_well_depth_upper_bound_meV_per_atom": null, "ideal_switching_field_upper_bound_MV_per_cm": null}, "ground_state": {"method": "r²SCAN+rVV10", "program": "dft", "energy_above_hull_meV_per_atom": 29, "magnetic_order": "ferrimagnetic", "kind_of_order_is_decided_in_this_method": false}, "notes_on_the_results": {"notes": ["No polarisation or barrier is given. The reference is a non-polar structure halfway to the reversed crystal, but it came out with no gap, or one under 0.15 eV, which in a magnet may be a failing of the calculation. Each atom is taken straight to a nearby place of its kind in the reversed copy, so routes on which a group turns far, and most on which layers slide, aren't tried.", "Relaxed with its symmetry held, the reference has space group R-3m, and came out 85.6 meV per atom above the crystal.", "With its own axes and origin, it has a = 3.297 Å and c = 56.586 Å, with V at 6c (0, 0, 0.2236), W at 3a (0, 0, 0), Se at 6c (0, 0, 0.0817), Se at 6c (0, 0, 0.1379) and S at 6c (0, 0, 0.3067).", "This reference did relax, but we give no depth for the polar well where a calculation on its route failed or is in doubt.", "The remaining notes are on the crystal's structure and ground state.", "The magnetic order is undecided, since the lowest states are too close to rank with confidence. Its opposed V moments are equal, as in an antiferromagnet, and it counts as ferrimagnetic only because no symmetry relates their sites.", "Calculated moments can open a gap as narrow as this crystal's in one that is really a metal, as r²SCAN's do in TaSe₂, though a real gap may also be wider."]}, "run_times": {"this_property": ["r²SCAN+rVV10 relaxation, 3 runs (9 atoms, spin-polarised): from 61 s (220 k-points, 5 steps) to 81 s (540 k-points, 4 steps) on 16 vCPUs (AMD EPYC), summing to 3.6 min."]}}